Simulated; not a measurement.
{"formula": "Sn(PO4)F", "space_group": "Pnma", "property": "Bader charges", "method": {"name": "r²SCAN, with Bader's analysis of the density", "program": "our DFT code", "known_error": "In our tests on over 100 crystals, our DFT code's and VASP's mean charges of an element differed by 0.01 e in the median, and by about 0.3 e at most, in perchlorates, where our DFT code's match a calculation with all the electrons."}, "notes": ["A Bader charge is not an oxidation state: in a salt it's usually smaller, and in an alloy it also counts how the atoms share the space.", "Our own script averages the atoms' charges, and gives any maximum of the density on a bond between two like atoms of a non-metal or metalloid to those atoms.", "The values leave out spin–orbit coupling.", "The remaining notes are on the crystal's structure and ground state.", "The gap in r²SCAN is typically 20 to 30% too narrow, by our tests."], "structure": {"cell": {"a": 7.731, "b": 6.4, "c": 7.254}, "sites": [["Sn", "4c", 0.1264, 0.25, 0.248], ["P", "4c", 0.3732, 0.25, 0.6285], ["O", "4c", 0.0399, 0.25, 0.9872], ["O", "4c", 0.2111, 0.25, 0.5077], ["O", "8d", 0.1284, 0.5607, 0.2575], ["F", "4c", 0.3775, 0.25, 0.1536]], "relaxed_in": "r²SCAN", "starting_structure": "a calculated one from the Materials Project"}, "values": {"mean_charges_e": {"Sn": 2.81, "P": 3.92, "O": -1.49, "F": -0.76}, "mean_basin_volumes_Å3": {"Sn": 9.4, "P": 2.7, "O": 15.8, "F": 14.3}}, "ground_state": {"method": "r²SCAN", "program": "our DFT code", "energy_above_hull_meV_per_atom": 0, "magnetic_order": "none"}, "run_times": {"this_property": ["Our DFT code, r²SCAN single point with Bader charges (28 atoms, 120 k-points): 20 s on 16 vCPUs (AMD EPYC)."]}}